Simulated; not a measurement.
{"formula": "Cs2Pb(NO3)2Cl2", "space_group": "I4_1/amd", "property": "Seebeck coefficient against doping and temperature", "of": {"carriers": "electrons"}, "method": {"name": "Boltzmann equation at a constant relaxation time, on r²SCAN's bands with spin–orbit coupling", "program": "The DFT code and BoltzTraP2 26.3.1", "known_error": "In our only tests with gaps over 1 eV in r²SCAN, on three oxides and TiCoSb, whose gaps reach 2.2 eV, it fell short of all 14 measured coefficients, typically by a third. Our checks add no k-points between the lines that a note describes, so a value can occasionally be off by several times what they show, above all where many bands cross near an edge, as in a supercell."}, "notes": ["Each mass is that of one parabolic band with as many electrons and the same conductivity or Seebeck coefficient.", "While one sign of carrier conducts, the coefficient depends on how the relaxation time changes with energy, and not on its length. The second set of values has scattering in proportion to the density of states, which in doped crystals missed measurements by more, nearly always falling short, and sometimes had the wrong sign.", "The highest power factor is sought among the dopings of 10¹⁷ to 10²¹ per cm³ that give the coefficient the carriers' own sign, and leave the Fermi level within 0.5 eV of the gap.", "Doping only moves the Fermi level in the static crystal's bands, which is crude at 10²¹ per cm³. Phonon drag and polarons are left out, and whether the crystal can be so doped or so heated isn't calculated.", "The remaining notes are on the crystal's structure and ground state.", "The gap in r²SCAN is typically 20 to 30% too narrow, by our tests.", "With spin–orbit coupling a gap in r²SCAN is usually too narrow, so it needn't be nearer the real one than the gap without."], "caution": "Some of these results are doubtful; see the notes after them.", "values": {"net_doping_per_cm3": [1e+18, 1e+19, 1e+20, 1e+21], "seebeck_coefficient_microvolt_per_K": {"300 K": [-507, -308, -109, -9], "600 K": [-560, -361, -162, -24], "900 K": [-594, -395, -198, -40]}, "seebeck_coefficient_with_scattering_by_density_of_states_microvolt_per_K": {"300 K": [-504, -304, -100, 34], "600 K": [-545, -346, -144, 40], "900 K": [-570, -371, -170, 26]}, "seebeck_coefficient_by_axis_microvolt_per_K": {"a": {"300 K": [-507, -308, -109, -9], "600 K": [-560, -361, -162, -24], "900 K": [-594, -395, -198, -40]}, "c": {"300 K": [null, null, null, -113], "600 K": [null, null, null, -277], "900 K": [null, null, null, null]}}, "conductivity_over_relaxation_time_1e18_per_ohm_m_s": {"300 K": [0.044, 0.45, 4.6, 23], "600 K": [0.044, 0.44, 4.3, 22], "900 K": [0.04, 0.4, 3.8, 20]}, "conductivity_over_relaxation_time_by_axis_1e18_per_ohm_m_s": {"a": {"300 K": [0.066, 0.67, 7.0, 35], "600 K": [0.066, 0.66, 6.5, 33], "900 K": [0.06, 0.6, 5.8, 30]}, "c": {"300 K": [null, null, null, 0.0035], "600 K": [null, null, null, 0.0056], "900 K": [null, null, null, null]}}, "fermi_level_above_the_conduction_band_bottom_eV": {"300 K": [-0.1, -0.04, 0.05, 0.38], "600 K": [-0.24, -0.12, 0.03, 0.36], "900 K": [-0.39, -0.21, -0.01, 0.32]}, "conductivity_mass_in_electron_masses": {"300 K": [0.64, 0.63, 0.61, 1.2], "600 K": [0.64, 0.64, 0.65, 1.3], "900 K": [0.7, 0.7, 0.73, 1.4]}, "seebeck_mass_in_electron_masses": {"300 K": [1.1, 1.1, 0.86, null], "600 K": [0.84, 0.83, 0.74, 0.39], "900 K": [0.73, 0.72, 0.68, 0.44]}, "highest_power_factor_over_relaxation_time_1e10_W_per_m_K2_s": {"300 K": 6.4, "600 K": 12, "900 K": 15}, "doping_at_that_power_factor_per_cm3": {"300 K": 5e+19, "600 K": 9e+19, "900 K": 1e+20}, "seebeck_coefficient_at_that_power_factor_microvolt_per_K": {"300 K": -171, "600 K": -175, "900 K": -182}, "gap_of_these_bands_eV": 2.54}, "structure": {"origin_choice": 2, "cell": {"a": 5.714, "c": 32.814}, "sites": [["Cs", "8e", 0, 0.25, 0.3019], ["Pb", "4a", 0, 0.75, 0.125], ["N", "8e", 0, 0.25, 0.7778], ["Cl", "8e", 0, 0.25, 0.1153], ["O", "8e", 0, 0.25, 0.0099], ["O", "16h", 0, 0.0598, 0.7974]], "relaxed_in": "r²SCAN", "starting_structure": "a measured one from the Crystallography Open Database"}, "ground_state": {"method": "r²SCAN", "program": "dft", "energy_above_hull_meV_per_atom": 0, "magnetic_order": "none"}, "notes_on_the_results": {"notes": ["The bands have a gap of 2.54 eV, against a gap of 3.12 eV without spin–orbit coupling.", "The sums count the calculated bands' states within 1.2 eV of the band edges, with BoltzTraP2's limit on the Fermi function's argument (fd._FD_XMAX) set to 60. For the second set, our script finds the mean squared velocity at each energy in bins of 0.005 meV, on up to eight randomly shifted k-meshes.", "BoltzTraP2 interpolated the bands from 219 k-points that symmetry leaves distinct, and misses further points near the edges by about 1 meV. The crystal's lattice planes lie up to 16.4 Å apart, so each k-point near a band edge was put on a line of 16 across the zone, at right angles to those planes. As a check, the sums were repeated with lines of half as many, and with a Fourier series that is smoother from one line to the next, each time with other random shifts. That changes the given tables of Seebeck coefficients and conductivities by 4% or less, with a coefficient's size taken as at least 86 μV/K and at most 500. Any that it changes by over 5%, or doesn't give, is null, as is an axis's coefficient wherever its conductivity is. So is any mass or power factor that rests on one, or itself changes by over 10%, or whose best doping isn't settled. A Seebeck mass is also null where the coefficient is under 10 μV/K in size.", "The values without an axis are for grains of all orientations side by side. It can conduct under 5% as well along c as it does at best, so the coefficient there is of little use."]}, "run_times": {"this_property": ["r²SCAN+SOC single point with band energies, 4 runs (26 atoms, 25 k-points): from 15 s (bands at 18 k-points) to 30 s (bands at 37 k-points) on 16 vCPUs, summing to 86 s.", "r²SCAN+SOC single point with band energies (26 atoms, 25 k-points, bands at 146 k-points): 2.1 min on 16 vCPUs (Intel Xeon).", "BoltzTraP2, band interpolation and Boltzmann transport, 3 runs (26 atoms, 12 bands): from 20 s to 22 s (both of those: 219 irreducible k-points) on 4 vCPUs (AMD EPYC), summing to 63 s.", "Together these used 60 vCPU-minutes."]}}